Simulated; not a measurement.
{"material": "a (100) superlattice of anatase TiO₂ and SiO₂, with 3 and 1 planes of cations in turn, stress-free", "wanted": "its permittivity, soft modes and gap, as a capacitor's dielectric", "series": ["a (hkl) superlattice of anatase TiO₂ and SiO₂, with 3 and 1 planes of cations in turn, stress-free: the layers' plane changes", "a (100) superlattice of anatase TiO₂ and SiO₂, stress-free: the number of planes of each changes", "a (100) superlattice of anatase TiO₂ and another oxide, with 3 and 1 planes of cations in turn, stress-free: that oxide changes"], "method": "Plane-wave PAW DFT in VASP 6.6.1 (a patched build, r10), at 0 K and without spin, in a neutral periodic cell, Ti₁₂Si₄O₃₂. It has a cutoff of 600 eV, mostly the GW potentials, a correction for Pulay stress, and 4 k-points, moved a quarter of a step off Γ. The learned potential PET-MAD searched for distortions from 34 shaken starts, and PBEsol relaxed its lowest minimum. Each functional relaxed the atoms and the lattice itself, and went on downhill wherever a vibration at Γ was unstable, alone or with a strain, whose stiffness was taken from the learned potential. So only distortions with this cell's period were tried. Force constants are by central differences: along all 141 directions in PBEsol, and along the soft and polar ones (22 in r²SCAN+rVV10 and 20 in the LDA) in the others, with PBEsol's between the rest. Optical permittivities and Born charges are by perturbation theory, which VASP doesn't have for meta-GGAs. So each permittivity that is labelled r²SCAN+rVV10 has that functional's structure and forces, but PBEsol's optical part and Born charges on that structure. For fields of 1 MV/cm, the atoms are relaxed at fixed strain under the field's forces on their zero-field Born charges, with the symmetry that the field leaves. Gaps are on a finer mesh through Γ. A hybrid's is for the r²SCAN+rVV10 structure, as PBEsol's gap there plus the hybrid's change from it on a coarse mesh. The dielectric-dependent hybrid is PBE0 with its share of exact exchange set to 1 over PBEsol's mean optical permittivity there.", "definitions": "Permittivities are relative and at fixed strain, for one domain with classical ions at 0 K, and have no part from moving walls, hopping defects or carriers. a, b and c are the conventional axes of the ideal anatase structure, as this cell deforms them. Where it shears them, values along a, b and c are along the three perpendicular directions that lie nearest to them. A mean is a third of the trace. A numerical range is for every force constant being 0.1 eV/Å² stiffer or softer, and a permittivity is given as over a value where a direction that carries a dipole is too flat to resolve. The permittivity between two fields is the change in electric displacement over the change in field, each applied to the relaxed cell. An axis's soft mode is the lowest transverse vibration that gives at least a tenth of the ions' permittivity along it, or else the one that gives most. Where several give about a tenth, a slight change in the forces can change which that is. A negative frequency is an imaginary one. A polar distortion is one that allows a polarisation which the ions on their ideal sites wouldn't, and may be only a dopant's off-centring. Shifts are from the nearest ideal sites, less the anions' mean shift. Their polarisation has no part from the electrons, and includes that of the atoms that move around a dopant or vacancy, which isn't ferroelectricity. Space groups hold within 0.012 Å, and coordinations are Hoppe's effective ones. A cell's framework is the bonds of the cations on Ti's sites, up to 1.3 times each one's mean length. The cell counts as its phase while it keeps most of the ideal framework's bonds, gains few others, and keeps roughly its shape, so it may be tilted, distorted, or rebuilt around a dopant.", "known_errors": ["Against measurements, where the first method is judged by marks that were set beforehand. In these checks alone, a cell with any polar distortion counts as having a 1/ε of 0, since none of the measured crystals is ferroelectric.", "1/ε of rutile, anatase, SnO₂ and GeO₂ at room temperature, in r²SCAN+rVV10, PBEsol and the LDA: 7 values are off by a mean 27%, 31% and 21%, or with signs −23%, −31% and −19% (mark 20%). That misses.", "1/ε of rutile, titanates and BaZrO₃ under 50 K, in r²SCAN+rVV10, PBEsol and the LDA: 6 values are off by a mean 32%, 49% and 31%, or with signs −27%, −49% and −2.7% (mark 20%). That misses.", "1/ε between undoped oxides or their axes, in r²SCAN+rVV10, PBEsol and the LDA: 20 changes are off by 23%, 24% and 26% of their mean size (mark 50%); the sign is right in 20, 20 and 20 of 20 (mark 80%). That passes. Scored again afterwards, with each polar cell's own permittivity: 20 changes are off by 24%, 26% and 26% of their mean size; the sign is right in 20, 19 and 20 of 20.", "SrTiO₃'s permittivity between ±1 MV/cm at room temperature, from a fit that is probably extrapolated, and which of two directions in rutile a field lowers more, in r²SCAN+rVV10, PBEsol and the LDA: 1 value is off by 39%, 54% and 17%, or with signs 39%, 54% and 17% (mark 30%); the sign is right in 1, 1 and 1 of 1 (mark 100%). That misses.", "Undoped oxides' soft modes at room temperature, in r²SCAN+rVV10, PBEsol and the LDA: 11 values are off by a mean 17%, 27% and 15%, or with signs −14%, −27% and −9% (mark 15%). That misses.", "Undoped oxides' lattice constants at room temperature, in r²SCAN+rVV10, PBEsol and the LDA: 12 values are off by a mean 0.2%, 0.3% and 1.2%, or with signs −0.2%, −0.3% and −1.2% (mark 0.5%). That passes.", "Undoped oxides' optical permittivity, which for the first method is PBEsol's on its structure, in r²SCAN+rVV10, PBEsol and the LDA: 7 values are off by a mean 15%, 16% and 15%, or with signs 15%, 16% and 15% (mark 10%). That misses.", "Undoped oxides' gaps, mostly optical ones, in HSE06, the dielectric-dependent hybrid, r²SCAN+rVV10, PBEsol and the LDA: 18 values are off by a mean 8%, 6%, 29%, 42% and 40%, or with signs −2.6%, 3.0%, −29%, −42% and −40% (mark 10%); 11 changes are off by 38%, 20%, 38%, 48% and 43% of their mean size (mark 50%); the sign is right in 10, 11, 10, 9 and 10 of 11 (mark 80%). That passes.", "No superlattice has a check against measurements.", "A ferroelectric cell's permittivity is that of one frozen domain. So a dopant or strain that makes it more polar can lower it here, and yet raise it at room temperature, by bringing the Curie point nearer. No such permittivity has a check against measurements.", "A finer k-mesh moved a soft mode's force constant by up to 0.1 eV/Å² in rutile, anatase and SrTiO₃, which is about 3% of a permittivity of 100, and 30% of one of 1,000. Equivalent axes can differ by as much. Four cases were repeated whole on finer meshes, which moved their gaps by under 1%.", "In the first 63 repeats in Quantum ESPRESSO, with other potentials, PBEsol's 1/ε differed by a median 3%. Soft crystals differed more: KTaO₃'s permittivity was about 330 here and 2,500 there, and BaO's 109 and 75.", "The learned potential slightly favours polar forms. Of the first 135 cells that were searched again from another seed, two ended lower, by 1 and 4 meV per formula unit. "], "static_permittivity_normal_to_the_layers": {"r²SCAN+rVV10": 30.6, "PBEsol": 32.2, "LDA": 29.4}, "static_permittivity_along_a_b_c": {"r²SCAN+rVV10": [30.6, 43.1, 20.1], "PBEsol": [32.2, 40.5, 21.2], "LDA": [29.4, 35.2, 20.1]}, "mean_static_permittivity": {"r²SCAN+rVV10": 31.3, "PBEsol": 31.3, "LDA": 28.2}, "optical_permittivity_along_a_b_c": {"PBEsol on the r²SCAN+rVV10 structure": [5.94, 6.14, 5.64], "PBEsol": [5.93, 6.12, 5.63], "LDA": [5.94, 6.13, 5.63]}, "normal to the layers": {"static_permittivity's_numerical_range": {"r²SCAN+rVV10": [30.3, 30.8], "PBEsol": [31.9, 32.6], "LDA": [29.1, 29.7]}, "permittivity_between_fields_of_±1_MV_per_cm": {"r²SCAN+rVV10": 30.5, "PBEsol": 32.3, "LDA": 29.4}, "polarisation_gained_in_each_field_uC_per_cm2": {"r²SCAN+rVV10": [2.61, 2.61], "PBEsol": [2.77, 2.77], "LDA": [2.51, 2.51]}, "energy_stored_in_each_field_J_per_cm3": {"r²SCAN+rVV10": [1.3, 1.3], "PBEsol": [1.38, 1.38], "LDA": [1.25, 1.25]}}, "soft_mode_along_a_b_c_per_cm": {"r²SCAN+rVV10": [252, 185, 391], "PBEsol": [239, 253, 189], "LDA": [243, 263, 191]}, "its_share_of_the_ions'_permittivity": {"r²SCAN+rVV10": [0.23, 0.11, 0.58], "PBEsol": [0.28, 0.58, 0.11], "LDA": [0.21, 0.35, 0.1]}, "the_cell's_lowest_and_highest_optical_vibration_per_cm": {"PBEsol": [65, 855]}, "gap_eV": {"r²SCAN+rVV10": 2.23, "PBEsol": 1.85, "LDA": 1.81, "HSE06": 3.41, "dielectric-dependent hybrid": 3.39}, "dielectric-dependent_hybrid's_share_of_exact_exchange": 0.169, "space_group": {"r²SCAN+rVV10": "Pmma", "PBEsol": "Pmma", "LDA": "Pmma"}, "a_b_c_A": {"r²SCAN+rVV10": [3.692, 3.723, 9.267], "PBEsol": [3.692, 3.724, 9.304], "LDA": [3.664, 3.696, 9.23]}, "angles_deg": {"r²SCAN+rVV10": [90.0, 90.0, 90.0], "PBEsol": [90.0, 90.0, 90.0], "LDA": [90.0, 90.0, 90.0]}, "volume_per_formula_unit_A3": {"r²SCAN+rVV10": 31.85, "PBEsol": 31.98, "LDA": 31.25}, "mean_polar_shift_of_Ti_along_a_b_c_A": {"r²SCAN+rVV10": [0.0, 0.0, 0.0], "PBEsol": [0.0, 0.0, 0.0], "LDA": [0.0, 0.0, 0.0]}, "what_explains_them_in_r²SCAN+rVV10": {"by_element": {"Ti": {"mean_bond_A": 1.931, "shortest_bond_A": 1.886, "coordination": 5.9, "largest_shift_A": 0.07, "mean_PBEsol_born_charge_along_a_b_c_e": [5.85, 6.55, 5.35]}, "Si": {"mean_bond_A": 1.81, "shortest_bond_A": 1.753, "coordination": 5.8, "largest_shift_A": 0.1, "mean_PBEsol_born_charge_along_a_b_c_e": [4.99, 3.99, 4.37]}, "O": {"largest_shift_A": 0.25, "mean_PBEsol_born_charge_along_a_b_c_e": [-2.82, -2.96, -2.55]}}, "framework's_bonds": {"ideal": 96, "lost": 0, "new": 0}, "valence_edge": {"over_the_mean_potential_at_the_oxygen_cores_eV": 122.76, "elements'_shares": {"O": 0.97}}, "conduction_edge": {"over_the_mean_potential_at_the_oxygen_cores_eV": 124.99, "elements'_shares": {"Ti": 0.98}}}, "changes": {"from": "anatase TiO₂, stress-free", "1000 over the mean static permittivity": {"r²SCAN+rVV10": 11.0, "PBEsol": 12.6, "LDA": 13.0, "methods_agree_on_the_sign": "yes"}, "the gap, in eV": {"r²SCAN+rVV10": -0.32, "PBEsol": -0.29, "LDA": -0.3, "HSE06": -0.28, "dielectric-dependent hybrid": -0.11, "methods_agree_on_the_sign": "yes"}}, "r²SCAN+rVV10_structure": {"cell_A": [[7.384, 0.0, 0.0], [0.0, 7.447, 0.0], [0.0, 0.0, 9.267]], "fractional_positions": {"Ti": "0.9957 0.0000 0.9930; 0.2500 0.2500 0.5045; 0.9957 0.2500 0.2570; 0.2500 0.0000 0.7455; 0.9957 0.5000 0.9930; 0.2500 0.7500 0.5045; 0.9957 0.7500 0.2570; 0.2500 0.5000 0.7455; 0.5043 0.0000 0.9930; 0.5043 0.2500 0.2570; 0.5043 0.5000 0.9930; 0.5043 0.7500 0.2570", "Si": "0.7500 0.2500 0.5112; 0.7500 0.0000 0.7388; 0.7500 0.7500 0.5112; 0.7500 0.5000 0.7388", "O": "0.9894 0.0000 0.2089; 0.2500 0.2500 0.7131; 0.9895 0.2500 0.4738; 0.2500 0.0000 0.9549; 0.2500 0.0000 0.5369; 0.9894 0.2500 0.0411; 0.2500 0.2500 0.2951; 0.9895 0.0000 0.7762; 0.9894 0.5000 0.2089; 0.2500 0.7500 0.7131; 0.9895 0.7500 0.4738; 0.2500 0.5000 0.9549; 0.2500 0.5000 0.5369; 0.9894 0.7500 0.0411; 0.2500 0.7500 0.2951; 0.9895 0.5000 0.7762; 0.5106 0.0000 0.2089; 0.7500 0.2500 0.7003; 0.5105 0.2500 0.4738; 0.7500 0.0000 0.9306; 0.7500 0.0000 0.5497; 0.5106 0.2500 0.0411; 0.7500 0.2500 0.3194; 0.5105 0.0000 0.7762; 0.5106 0.5000 0.2089; 0.7500 0.7500 0.7003; 0.5105 0.7500 0.4738; 0.7500 0.5000 0.9306; 0.7500 0.5000 0.5497; 0.5106 0.7500 0.0411; 0.7500 0.7500 0.3194; 0.5105 0.5000 0.7762"}}, "run_times": ["a search with the learned potential PET-MAD (48 atoms): 239 s on 16 vCPUs (AMD EPYC).", "PBEsol relaxation in VASP, 2 runs (48 atoms): 162 to 227 s each on 32 vCPUs (AMD EPYC, Intel Xeon).", "PBEsol forces on displaced atoms in VASP, 2 runs (48 atoms): 1,161 to 1,296 s each on 32 vCPUs (AMD EPYC, Intel Xeon).", "r²SCAN+rVV10 relaxation in VASP (48 atoms): 1,102 s on 32 vCPUs (AMD EPYC).", "PBEsol permittivity and Born charges by perturbation theory in VASP, 2 runs (48 atoms): 1,231 to 1,596 s each on 32 vCPUs (AMD EPYC, Intel Xeon).", "r²SCAN+rVV10 forces on displaced atoms in VASP, 4 runs (48 atoms): 686 to 1,193 s each on 32 vCPUs (AMD EPYC, Intel Xeon).", "r²SCAN+rVV10 relaxation under constant forces in VASP (48 atoms): 653 s on 32 vCPUs (Intel Xeon).", "r²SCAN+rVV10 levels on a fine mesh in VASP (48 atoms): 1,167 s on 32 vCPUs (AMD EPYC).", "PBEsol relaxation under constant forces in VASP (48 atoms): 115 s on 32 vCPUs (Intel Xeon).", "PBEsol levels on a fine mesh in VASP, 2 runs (48 atoms): 631 to 638 s each on 32 vCPUs (AMD EPYC, Intel Xeon).", "LDA relaxation in VASP (48 atoms): 235 s on 32 vCPUs (Intel Xeon).", "LDA forces on displaced atoms in VASP, 2 runs (48 atoms): 286 to 966 s each on 32 vCPUs (AMD EPYC).", "LDA permittivity and Born charges by perturbation theory in VASP (48 atoms): 1,529 s on 32 vCPUs (Intel Xeon).", "LDA relaxation under constant forces in VASP (48 atoms): 174 s on 32 vCPUs (AMD EPYC).", "LDA levels on a fine mesh in VASP (48 atoms): 1,000 s on 32 vCPUs (Intel Xeon).", "HSE06 single point in VASP (48 atoms): 1,072 s on 32 vCPUs (Intel Xeon).", "dielectric-dependent hybrid single point in VASP (48 atoms): 800 s on 32 vCPUs (Intel Xeon)."]}